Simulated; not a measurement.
{"property": "core-level binding energies and their shifts (XPS)", "surface": "Mo(110), with half a layer of O in threefold hollows (2×1)", "species": "ZrCp(NMe2)3 ((cyclopentadienyl)tris(dimethylamido)zirconium), adsorbed whole. Its Zr is bonded to 2 O of the surface; 3 of its N are each bonded to 1 Mo of the surface.", "structure_from": "r²SCAN+rVV10 in our DFT code relaxed it, after a search with a learned potential. It's the lowest structure found in which the adsorbate stays whole, but the search also met a lower product of a reaction. In that functional it lies at -2.23 eV from the clean slab and the free adsorbate.", "series": ["Core levels after adsorption of compounds of Zr on Mo(110), with half a layer of O in threefold hollows (2×1), changing the ligands", "Core levels after adsorption of ZrCp(NMe2)3 on metals with adsorbed O, changing the metal, with its usual cover of O", "Core levels after adsorption of ZrCp(NMe2)3 on the metals, nitrides and oxides that meet in selective deposition, changing the surface"], "slab": "The slab was cut from the bulk crystal, with 4 atomic layers. The lowest 2 are held at the bulk's places. Here its cell has 64 Mo, 8 O, Zr, 11 C, 23 H and 3 N in all, on 1.12 nm², which makes 0.89 of the added species per nm². The pattern of O is borrowed from W(110).", "definition": "A binding energy is the energy that takes one electron out of that atom's core shell, with the other electrons relaxed and the nuclei held, as in the main line of an X-ray photoelectron spectrum (XPS). It counts from the Fermi level. For a shift from a gas, the clean face's work function is added. A shift is this line less the other, so that a positive one is a higher binding energy. Its initial-state part is the change in the depth of the shell's Kohn–Sham level without a hole, and its final-state part is the rest, which is negative where the hole is better screened. Satellites, multiplets and vibrations are left out.", "method": "Plane-wave PAW DFT in VASP 6.6.1, in r²SCAN, RPBE and PBEsol, all on that one structure, with a cutoff of 450 eV, real-space projectors, Gaussian smearing of 0.15 eV, a Γ-centred 3×3 mesh, and the Coulomb kernel cut off across the vacuum. The PAW files are Mo_sv, O, Zr_sv, C, H and N_GW. Each energy is the difference of two self-consistent total energies, with and without the hole (ΔSCF). The hole is spherical and has no spin, and the rest of the core is frozen. The runs have no spin. The electron goes to the Fermi level. Our own classical correction, for a charge and its mirror image with the calculated dipole, takes out the repulsion of the hole's periodic images. Charges are Bader's, from critic2, and count the hole's own. They're only a rough guide to a shift, since a hole makes its atom's basin swell, and the border between two atoms of one element moves easily. So a species' gain of Bader electrons overstates what the hole draws from the slab, most of all where its atom is bonded to the surface. A bond here is a distance within about 0.4 Å of the sum of two covalent radii.", "scale": "The calculation gives only differences, so each functional is made to match one measured line of each element, which no shift depends on: Zr 3d5/2 at 178.8 eV from the Fermi level in zirconium (as given by the X-Ray Data Booklet); N 1s at 405.52 eV in NH3 gas (as given by Jana and Herbert, 2023); C 1s at 290.84 eV in CH4 gas (as given by Wang and Chong, 2025); Mo 3d5/2 at 227.9 eV from the Fermi level in molybdenum (as given by the X-Ray Data Booklet); O 1s at 539.9 eV in H2O gas (as given by Ozaki et al., 2016).", "known_errors": "Our lab check was on faces of metals, clean and with atoms or small molecules. r²SCAN missed 19 measured shifts of the substrate's own top atoms by 0.07 eV on average, or 20% of their mean size (RPBE by 0.06 eV and PBEsol by 0.06 eV), and by 0.1 at most, and had the right sign in 15 of the 15 of 0.2 eV or more. It missed 34 binding energies by 0.20 eV on average, or 0.05% (RPBE by 0.26 eV and PBEsol by 0.27 eV), and by 0.7 at most. In a change of those from one species or surface to another it missed by 0.29 eV, or 23% of the changes' mean size. That met our own marks. It had no case like this one, with such a species on this sort of substrate, so these values' errors may be larger. A transition metal's own line in a compound is less sure: r²SCAN missed 6 measured shifts of Ti, Cr, Fe and Co between gases by 0.45 eV on average, or 18% (HSE06 by 0.30 eV). The scale of Zr is set in a metallic crystal, and carries over to other materials less well. On such scales r²SCAN's binding energies of gases were off from measurements by -0.1 to +0.1 eV for Sn, -1.2 to -0.3 eV for Ti, -1.1 to -0.3 eV for Cr, +0.3 to +0.4 eV for Fe and +0.2 to +0.9 eV for Co (at most 0.3%), and no other element was tested. A distance between such a line and another element's has that error too, and shifts between like compounds should be surer. On the molecules by which we chose the PAW files, r²SCAN's shifts differed on average from those of all-electron PySCF, whose whole core relaxes, by 0.05 eV for Zr (2%; 4 molecules; 0.05 eV in the final-state part alone), 0.04 eV for N (1%; 8 molecules; 0.02 eV in the final-state part alone), 0.05 eV for C (1%; 10 molecules; 0.03 eV in the final-state part alone), 0.17 eV for Mo (3%; 4 molecules; 0.04 eV in the final-state part alone) and 0.03 eV for O (2%; 8 molecules; 0.05 eV in the final-state part alone). In tests on Al, Cu or Ru, a line moved by 0.02 eV on average and 0.07 at most with the holes twice as far apart, at the same coverage (6 holes, in PBEsol); by 0.01 eV on average and 0.02 at most with a finer k-mesh (6 holes, in PBEsol); by 0.04 eV on average and 0.14 at most with a cutoff of 600 eV and exact projectors (6 holes, in r²SCAN). At the top of a tall species the holes' distance moved one by 0.11 eV. No thicker slab of a metal was tested. No shift of a surface species from a free molecule was checked against measurements, and such a one also has the error of the face's vacuum level. The lines are for this coverage, and include the field of the species in the other cells. In three PBEsol tests outside metals, a quarter of the coverage moved a line by 0.14 to 0.37 eV, or 14 to 27% of the species' change to the vacuum level. A line also depends on its structure: bonds 0.02 Å shorter moved one molecule's Hf 4f by 0.22 eV.", "substrate": {"about": "Its own lines are of a hole in a supercell of 64 atoms of the bulk crystal, at the slab's calculated lattice. The scales' crystals have lattices of their own, so even a pure metal's line can differ a little from the one that sets its scale.", "binding_energy_eV": {"Mo 3d5/2": {"r²SCAN": 227.9, "RPBE": 227.9, "PBEsol": 227.9}}, "clean_face's_work_function_eV": {"r²SCAN": 5.09, "RPBE": 4.9, "PBEsol": 5.16}, "work_function_with_the_species_in_r²SCAN_eV": 3.59}, "lines": [{"line": "Zr 3d5/2", "atom": "Zr1", "which_is": "Zr in ZrCp(NMe2)3, bonded to 3 N and 5 C, and to 2 O of the surface", "atoms_like_it_with_itself": 1, "bond_lengths_ang": {"N": [2.3, 2.35, 2.4], "C": [2.6, 2.6, 2.62, 2.63, 2.63], "surface O": [2.16, 2.2]}, "height_over_the_clean_face's_outermost_heavy_atom_ang": 1.8, "binding_energy_eV": {"r²SCAN": 181.0, "RPBE": 180.84, "PBEsol": 180.75}, "shifts": [{"from": "free ZrCp(NMe2)3's Zr bonded to 3 N and 5 C", "eV": {"r²SCAN": 0.64, "RPBE": 0.49, "PBEsol": 0.72}, "initial-state_part_in_r²SCAN_eV": 3.02, "final-state_part_in_r²SCAN_eV": -2.38}], "in_r²SCAN": {"bader_charge_without_and_with_the_hole_e": [2.33, 2.06], "species'_gain_of_bader_electrons_with_the_hole": 0.96, "correction_for_the_hole's_images_already_included_eV": -0.01}}, {"line": "N 1s", "atom": "N2", "which_is": "N in ZrCp(NMe2)3, bonded to 2 C and Zr, and to Mo of the surface", "atoms_like_it_with_itself": 3, "bond_lengths_ang": {"C": [1.46, 1.47], "Zr": [2.4], "surface Mo": [2.41]}, "height_over_the_clean_face's_outermost_heavy_atom_ang": 1.3, "binding_energy_eV": {"r²SCAN": 397.89, "RPBE": 397.94, "PBEsol": 398.11}, "shifts": [{"from": "free ZrCp(NMe2)3's N bonded to 2 C and Zr (the mean of 3 such atoms, at 402.79 eV in r²SCAN, which lie from 402.59 to 402.92)", "eV": {"r²SCAN": 0.19, "RPBE": 0.1, "PBEsol": 0.27}, "initial-state_part_in_r²SCAN_eV": 2.46, "final-state_part_in_r²SCAN_eV": -2.27}], "in_r²SCAN": {"bader_charge_without_and_with_the_hole_e": [-1.21, -1.18], "species'_gain_of_bader_electrons_with_the_hole": 0.56, "range_of_the_like_atoms'_initial-state_shifts_from_this_one_eV": [-0.01, 0.2], "correction_for_the_hole's_images_already_included_eV": -0.02}}, {"line": "C 1s", "atom": "C3", "which_is": "C in ZrCp(NMe2)3, bonded to 3 H and N", "atoms_like_it_with_itself": 6, "bond_lengths_ang": {"H": [1.09, 1.1, 1.1], "N": [1.48]}, "height_over_the_clean_face's_outermost_heavy_atom_ang": 2.1, "binding_energy_eV": {"r²SCAN": 285.23, "RPBE": 285.22, "PBEsol": 285.18}, "shifts": [{"from": "free ZrCp(NMe2)3's C bonded to 3 H and N", "eV": {"r²SCAN": -0.49, "RPBE": -0.61, "PBEsol": -0.46}, "initial-state_part_in_r²SCAN_eV": 1.47, "final-state_part_in_r²SCAN_eV": -1.96}], "in_r²SCAN": {"bader_charge_without_and_with_the_hole_e": [0.3, -0.81], "species'_gain_of_bader_electrons_with_the_hole": 0.52, "range_of_the_like_atoms'_initial-state_shifts_from_this_one_eV": [-0.25, 0.23], "correction_for_the_hole's_images_already_included_eV": -0.04}}, {"line": "C 1s", "atom": "C4", "which_is": "C in ZrCp(NMe2)3, bonded to H, 2 C and Zr", "atoms_like_it_with_itself": 5, "bond_lengths_ang": {"H": [1.08], "C": [1.4, 1.42], "Zr": [2.6]}, "height_over_the_clean_face's_outermost_heavy_atom_ang": 4.2, "doubt": "The hole draws much of an electron from the slab, although it lies over 4 Å above the surface. That state may be weak in a spectrum, whose main line would then lie higher.", "binding_energy_eV": {"r²SCAN": 284.9, "RPBE": 284.85, "PBEsol": 284.92}, "shifts": [{"from": "free ZrCp(NMe2)3's C bonded to H, 2 C and Zr", "eV": {"r²SCAN": 0.16, "RPBE": 0.01, "PBEsol": 0.18}, "initial-state_part_in_r²SCAN_eV": 1.68, "final-state_part_in_r²SCAN_eV": -1.52}], "in_r²SCAN": {"bader_charge_without_and_with_the_hole_e": [-0.19, -1.3], "species'_gain_of_bader_electrons_with_the_hole": 0.72, "range_of_the_like_atoms'_initial-state_shifts_from_this_one_eV": [-0.01, 0.05], "correction_for_the_hole's_images_already_included_eV": -0.1}}, {"line": "Mo 3d5/2", "atom": "Mo5", "which_is": "surface Mo bonded to O and 10 Mo, and to N of the species", "atoms_like_it_with_itself": 2, "bond_lengths_ang": {"O": [2.15], "Mo": "2.56 to 3.30", "species N": [2.39]}, "height_over_the_clean_face's_outermost_heavy_atom_ang": -1.0, "binding_energy_eV": {"r²SCAN": 228.01, "RPBE": 227.98, "PBEsol": 227.99}, "shifts": [{"from": "the substrate's own line", "eV": {"r²SCAN": 0.11, "RPBE": 0.09, "PBEsol": 0.1}, "initial-state_part_in_r²SCAN_eV": 0.29, "final-state_part_in_r²SCAN_eV": -0.18}], "in_r²SCAN": {"bader_charge_without_and_with_the_hole_e": [0.46, 0.03], "range_of_the_like_atoms'_initial-state_shifts_from_this_one_eV": [0.0, 0.1], "correction_for_the_hole's_images_already_included_eV": 0.0}}, {"line": "O 1s", "atom": "O6", "which_is": "surface O bonded to 3 Mo, and to Zr of the species", "atoms_like_it_with_itself": 2, "bond_lengths_ang": {"Mo": [2.07, 2.09, 2.1], "species Zr": [2.16]}, "height_over_the_clean_face's_outermost_heavy_atom_ang": 0.1, "binding_energy_eV": {"r²SCAN": 530.62, "RPBE": 530.68, "PBEsol": 530.93}, "in_r²SCAN": {"bader_charge_without_and_with_the_hole_e": [-1.2, -0.81], "correction_for_the_hole's_images_already_included_eV": 0.0}}, {"line": "Mo 3d5/2", "atom": "Mo7", "which_is": "surface Mo bonded to 2 O and 10 Mo, and to N of the species", "atoms_like_it_with_itself": 1, "bond_lengths_ang": {"O": [2.07, 2.1], "Mo": "2.51 to 3.39", "species N": [2.41]}, "height_over_the_clean_face's_outermost_heavy_atom_ang": -1.0, "binding_energy_eV": {"r²SCAN": 228.32, "RPBE": 228.27, "PBEsol": 228.27}, "shifts": [{"from": "the substrate's own line", "eV": {"r²SCAN": 0.42, "RPBE": 0.38, "PBEsol": 0.38}, "initial-state_part_in_r²SCAN_eV": 0.44, "final-state_part_in_r²SCAN_eV": -0.02}], "in_r²SCAN": {"bader_charge_without_and_with_the_hole_e": [0.69, 0.23], "correction_for_the_hole's_images_already_included_eV": 0.0}}], "agreement_of_the_functionals": {"shifts_whose_sign_they_agree_on": 4, "shifts_whose_sign_they_disagree_on": 0, "other_shifts_within_0.1_eV_of_zero_in_one_or_more": 2, "their_mean_span": "0.13 eV, or 39% of the shifts' mean size"}, "clean_face's_top_atoms'_binding_energies_in_r²SCAN_eV": ["O bonded to 3 Mo, 0.0 Å deep: 530.12", "Mo bonded to 2 O and 10 Mo, 1.1 Å deep: 228.29", "Mo bonded to O and 10 Mo, 1.2 Å deep: 228.05", "Mo bonded to 14 Mo, 3.4 Å deep: 228.01"], "structure": {"about": "In Å, with z along the outward normal. The atoms with lines are numbered, and the rest of the species and the slab's nearest atoms follow.", "cell_ang": [[10.891, 0.0, 0.0], [-3.63, 10.268, 0.0], [0.0, 0.0, 23.0]], "atoms": ["Zr1 0.00 0.00 0.00", "N2 2.24 0.73 -0.50", "C3 0.28 -3.02 0.34", "C4 0.72 -0.71 2.40", "Mo5 -1.55 0.59 -2.74", "O6 0.92 -1.04 -1.66", "Mo7 1.47 0.64 -2.78", "C -1.00 0.79 2.31", "C 0.21 1.50 2.13", "C 1.26 0.57 2.24", "C -0.69 -0.58 2.44", "H -1.98 1.22 2.35", "H 0.30 2.57 2.00", "H 2.31 0.80 2.23", "H 1.29 -1.62 2.52", "H -1.41 -1.37 2.59", "C -3.27 0.20 0.20", "N -2.10 0.84 -0.43", "C -2.23 2.26 -0.11", "H -3.19 0.24 1.29", "H -4.19 0.72 -0.08", "H -3.37 -0.82 -0.09", "H -2.62 2.41 0.90", "H -3.00 2.76 -0.76", "H -1.30 2.81 -0.21", "N -0.79 -2.20 -0.27", "C -2.01 -2.83 0.26", "H 0.11 -3.08 1.42", "H 0.25 -4.04 -0.05", "H 1.27 -2.63 0.15", "H -1.99 -3.90 0.03", "H -2.07 -2.73 1.35", "H -2.92 -2.44 -0.18", "C 2.63 2.08 -0.08", "C 3.25 -0.22 -0.04", "H 1.90 2.82 -0.42", "H 3.62 2.35 -0.46", "H 2.70 2.18 1.01", "H 3.00 -1.24 -0.34", "H 4.25 0.01 -0.43", "H 3.36 -0.22 1.05", "Mo 2.23 -1.99 -2.96", "O 0.02 1.51 -1.60", "Mo -0.68 -1.96 -2.63", "O -0.91 4.12 -1.81", "O -4.69 -1.11 -1.82", "O -3.79 -3.68 -1.80", "O 1.80 -3.63 -1.84", "O -5.49 1.52 -1.79", "Mo -2.41 3.25 -2.97", "O -6.40 4.08 -1.78", "Mo 3.97 0.67 -2.98", "Mo -4.11 0.54 -2.94", "Mo 0.44 3.12 -2.92", "Mo 3.04 3.28 -2.99", "Mo -2.27 -0.69 -5.11", "Mo 2.23 1.90 -5.16", "Mo -3.24 -2.03 -2.92", "Mo 0.40 -0.67 -5.08", "Mo -0.46 1.87 -5.06", "Mo -3.32 5.81 -2.99", "Mo -5.00 3.14 -2.93", "Mo -5.92 5.70 -2.91", "Mo -3.19 1.88 -5.14", "Mo 3.12 -0.66 -5.17"]}, "run_times": ["the ground state of a slab in VASP, in PBEsol and then RPBE and then r²SCAN (110 atoms): 3,294 s on 16 vCPUs (AMD EPYC).", "a core hole of a slab in VASP, in PBEsol and then RPBE and then r²SCAN, 7 runs (110 atoms): 2,555 to 5,871 s each on 16 vCPUs (AMD EPYC, Intel Xeon)."]}